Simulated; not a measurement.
{"formula": "BaCo4Ge6", "space_group": "I-42m", "property": "plasma frequency and Fermi velocity", "method": {"name": "r²SCAN", "program": "The DFT code and BoltzTraP2 26.3.1", "known_error": "In our tests on 28 metals, its plasma frequencies missed the measured ones by 13% in the median and were mostly too high, most of all in the magnets Fe and FeSn, at 1.7 and 2.6 times the measured."}, "notes": ["BoltzTraP2 interpolated the bands from 114 irreducible k-points. The sums over the Fermi surface are at 300 K, without spin–orbit coupling. The plasma frequency is Drude's, unscreened. All electrons are taken to have one mean free path λ, which isn't calculated. Correlations that make electrons heavier are left out.", "These are the figures of the magnetic order that is given, and can change much with that order.", "The remaining notes are on the crystal's structure and ground state.", "r²SCAN puts the magnetic metals Cr, Fe and Co too low in energy beside many of their compounds, so one that has been made can seem unstable, most of all where that element is among its competing phases."], "caution": "The crystal's structure or ground state is in some doubt; see the notes after the results.", "values": {"plasma_frequency_eV": 2.32, "rms_fermi_velocity_1e5_m_per_s": 2.91, "resistivity_times_mean_free_path_1e-16_ohm_m2": 27.9, "lowest_plasma_frequency_eV": 1.4, "highest_plasma_frequency_eV": 2.66, "resistivity_times_mean_free_path_along_best_axis_1e-16_ohm_m2": 21.7, "resistivity_times_mean_free_path_along_worst_axis_1e-16_ohm_m2": 65.9, "spin_polarisation_of_current_percent": 14}, "structure": {"cell": {"a": 6.423, "c": 8.568}, "sites": [["Ba", "2a", 0, 0, 0], ["Co", "8i", 0.1625, 0.1625, 0.4085], ["Ge", "4c", 0, 0.5, 0], ["Ge", "8i", 0.1848, 0.1848, 0.6911]], "relaxed_in": "r²SCAN", "starting_structure": "a calculated one from the Open Quantum Materials Database"}, "ground_state": {"method": "r²SCAN", "program": "dft", "energy_above_hull_meV_per_atom": 155, "magnetic_order": "ferromagnetic", "kind_of_order_is_decided_in_this_method": false}, "notes_on_the_results": {"notes": ["The plasma frequency is 2.66 eV in the ab plane and 1.40 along c, with a root mean square of 2.32.", "The resistivity times λ is 21.7 × 10⁻¹⁶ Ω m² in the ab plane and 65.9 along c, with a harmonic mean of 27.9.", "The mean plasma frequency is 1.75 eV for the majority spin and 1.52 eV for the minority spin, which add in squares. In these sums the two spins have 0.19 and 0.20 states per eV and atom, with root-mean-square velocities of 3.10 and 2.70 × 10⁵ m/s. With one relaxation time, the current's spin polarisation is 14%, in favour of the majority spin.", "The remaining notes are on the crystal's structure and ground state.", "The magnetic order is undecided, since the lowest states are too close to rank with confidence. DFT often gives a metal weak moments that the real one lacks, so this one's may not be real."]}, "run_times": {"this_property": ["r²SCAN single point with band energies, 3 runs (11 atoms, 8×8×8 k-mesh, spin-polarised): from 44 s (bands at 114 k-points) to 54 s (bands at 50 k-points) on 16 vCPUs, summing to 2.5 min.", "BoltzTraP2, band interpolation and Boltzmann transport, 2 runs (11 atoms): 4 s (7 bands, 50 irreducible k-points) and 4 s (8 bands, 114 irreducible k-points) on 4 vCPUs (Intel Xeon).", "Together these used 40 vCPU-minutes."]}}